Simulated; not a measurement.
{"formula": "C3H6BrLiN2", "space_group": "P2_1/c", "property": "relaxed structure and formation energy", "method": {"name": "r²SCAN+rVV10", "program": "dft", "known_error": "On molecular and organic crystals with hydrogen in our tests, none with a Hubbard U, it put 14 formation energies 0.1 eV per atom below their measured enthalpies, and made volumes 5% too small, on average. Its competing phases and elements may have used one too. Put on one zero, their energies agreed within 0.13 meV per atom in nine of ten, but about one magnetic run in fifty ended in another state."}, "notes": ["The hull is built from a list of measured and predicted phases of these elements, in the same method. Most of those were relaxed by a learned potential and then loosely by DFT, which in a few left the potential's cell as it was.", "The formation energy leaves out zero-point energy, which matters with so much hydrogen.", "An organic compound can lie far above the hull and still keep, since its bonds change only over high barriers.", "The groups are judged by their atoms' distances, and leave out bonds to metals.", "A label such as C1 counts that element's sites, in the structure's order.", "Our list of phases has no other structure of this formula, so none was compared.", "The gap in r²SCAN+rVV10 is typically 20 to 30% too narrow, by our tests."], "structure": {"cell": {"a": 4.132, "b": 17.246, "c": 8.595, "beta": 99.01}, "sites": [["Li", "4e", 0.2353, 0.061, 0.4328], ["C", "4e", 0.0141, 0.1331, 0.0062], ["C", "4e", 0.0771, 0.2354, 0.4198], ["C", "4e", 0.2937, 0.6846, 0.7485], ["N", "4e", 0.0804, 0.6991, 0.5986], ["N", "4e", 0.2093, 0.1755, 0.4339], ["H", "4e", 0.2058, 0.607, 0.4608], ["H", "4e", 0.1715, 0.6473, 0.8242], ["H", "4e", 0.1424, 0.0894, 0.9466], ["H", "4e", 0.1707, 0.1529, 0.1125], ["H", "4e", 0.358, 0.7397, 0.807], ["H", "4e", 0.5151, 0.6554, 0.7255], ["Br", "4e", 0.3112, 0.5078, 0.1977]], "relaxed_in": "r²SCAN+rVV10", "before_relaxation": {"source": "a measured one from the Crystallography Open Database", "space_group": "P2_1/c", "cell": {"a": 4.268, "b": 17.214, "c": 8.969, "beta": 100.09}, "sites": [["Li", "4e", 0.2345, 0.0628, 0.4406], ["C", "4e", 0.1014, 0.1281, 0.0201], ["C", "4e", 0.1104, 0.2401, 0.4333], ["C", "4e", 0.2254, 0.672, 0.726], ["N", "4e", 0.0102, 0.6897, 0.5853], ["N", "4e", 0.2086, 0.1787, 0.4483], ["H", "4e", 0.0779, 0.607, 0.4379], ["H", "4e", 0.113, 0.641, 0.7916], ["H", "4e", 0.1963, 0.0868, 0.9673], ["H", "4e", 0.2616, 0.1487, 0.1023], ["H", "4e", 0.2997, 0.7206, 0.7775], ["H", "4e", 0.4081, 0.6426, 0.7035], ["Br", "4e", 0.3143, 0.5148, 0.1852]]}}, "values": {"formation_energy_eV_per_atom": -0.294, "energy_above_hull_meV_per_atom": 216, "cohesive_energy_eV_per_atom": 4.13, "band_gap_eV": 4.79, "gap_is_direct": false, "least_direct_gap_eV": 4.9, "density_g_per_cm3": 1.72, "volume_Å3_per_atom": 11.63, "magnetic_order": "none", "covalent_groups_of_non_metals_per_formula_unit": {"C3H6N2": 1}, "dimensions_of_bonding": 1, "is_polar": false, "nearest_neighbours_Å": {"C–H": 1.09, "C–N": 1.17, "Li–N": 1.98, "Li–Br": 2.5}, "neighbours": {"Li": "1 N at 1.98 Å and 3 Br (1 at 2.50, 1 at 2.53 and 1 at 2.54 Å) [LiNBr₃ tetrahedron, angles 102 to 117°]", "C1 and C3": "3 H at 1.09 Å and 1 N at 1.46 to 1.47 Å", "C2": "2 N at 1.17 and 1.30 Å (178° apart)", "N1": "3 C (1 at 1.30, 1 at 1.46 and 1 at 1.47 Å)", "N2": "1 C at 1.17 Å and 1 Li at 1.98 Å", "H1, H2, H3, H4, H5 and H6": "1 C at 1.09 Å", "Br": "3 Li (1 at 2.50, 1 at 2.53 and 1 at 2.54 Å)"}, "shortest_distances_of_other_pairs_Å": {"Li–Li": 3.12}, "lowest_mixture_of_other_formulas": [{"formula": "Li(NH3)Br", "space_group": "Cmc2_1", "share_of_atoms": 0.462, "formation_energy_eV_per_atom": -0.862, "structure_is_by_analogy": true}, {"formula": "NH3", "space_group": "P2_13", "share_of_atoms": 0.308, "formation_energy_eV_per_atom": -0.365, "structure_is_from": "the Materials Project"}, {"formula": "C", "share_of_atoms": 0.231}], "energy_above_that_mixture_meV_per_atom": 216}, "measured": ["Measured at 200 K: a = 4.268 Å, b = 17.214 Å, c = 8.969 Å and β = 100.09° (Xie et al., Acta Crystallographica E, 2014; COD 2239071). The relaxed volume is 6.8% smaller. In the measured cell, the relaxed fractional coordinates put the farthest atom 0.55 Å from its measured place.", "Measured: volume 12.48 Å³/atom (200 K, diffraction)."], "notes_on_the_results": {"notes": ["DFT reaches this structure both by itself and after a learned potential has taken the relaxation's first steps. No distortion of lower symmetry was looked for, except any that an order of spins or orbitals brings, so the crystal may be unstable against one.", "Its volume ends 7% smaller than in the measured structure from which it began. The calculation leaves out thermal and zero-point expansion.", "Through its 1 N and 3 Br, Li shares edges with 2 Li, and corners with 2 Li (Li–Br–Li 110°). That count leaves out C.", "The strongest bonds, judged by their lengths, form chains, and the shortest contact between those is H–H at 2.70 Å. Between atoms other than H it is C–N at 3.15 Å.", "The formation energy is relative to bcc Li, graphite, N₂ molecules, H₂ molecules and solid Br₂.", "No moments survive from a start with parallel spins.", "The band gap is indirect, from a point near k = (0.48, 0, 0.17) to a point near k = (0.04, 0, 0.12). The least direct gap lies at a point near k = (0.4, 0, 0.27). Here k is in the reciprocal axes of the conventional cell."]}, "run_times": {"relaxation_and_ground_state": ["The learned potential PET-MAD, first guess at the structure, which DFT may not use (52 atoms): 19 s on 4 vCPUs (AMD EPYC).", "r²SCAN+rVV10 single point, 2 runs (52 atoms, 16 k-points, spin-polarised): 14 to 15 s each on 16 vCPUs (AMD EPYC).", "r²SCAN+rVV10 relaxation, 5 runs (52 atoms): from 17 s (10 k-points, 9 steps) to 36 s (16 k-points, 14 steps) on 16 vCPUs (AMD EPYC), summing to 2.0 min.", "r²SCAN+rVV10 single point with band energies, 3 runs (52 atoms, 20 k-points): from 10 s (bands at 33 k-points) to 19 s (bands at 58 k-points) on 16 vCPUs (AMD EPYC), summing to 42 s.", "Together these used 53 vCPU-minutes."]}}